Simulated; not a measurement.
{"formula": "TlRa2BiO6", "space_group": "I4/m", "property": "electric field gradients and quadrupole couplings", "method": {"name": "r²SCAN", "program": "dft", "known_error": "In our tests on 74 crystals, 83 quadrupole couplings of various elements lay typically 10% from the measured ones, and within 25% four times in five, though small ones can be far off."}, "notes": ["The gradients are for atoms at rest. Vzz is the tensor's principal value of largest size. A coupling is the size of eQVzz/h, for the isotope's tabulated quadrupole moment Q (Stone, IAEA, INDC(NDS)-0833, 2021, and for Bi arXiv:2503.19488). A site's number counts its element's sites in the structure's order. The gradients are calculated with harder PAW data than usual, which can change the gradients at elements other than Bi by about a tenth.", "Spin–orbit coupling is left out, which can move the gradients at and beside Tl and Bi. In our tests it moved some heavy elements' by next to nothing, and Bi's in Bi₂Se₃ by over half.", "The remaining notes are on the crystal's structure and ground state.", "Nearly all the compounds of Ra from which the hull is built are copies of like elements' compounds, so a missing competing phase is likelier than usual."], "caution": "The crystal's structure or ground state is in some doubt; see the notes after the results.", "values": {"sites": {"Tl": {"Vzz_1e21_V_per_m2": 9.76, "asymmetry": 0.01}, "Ra": {"Vzz_1e21_V_per_m2": -7.76, "asymmetry": 0.0}, "Bi": {"Vzz_1e21_V_per_m2": -6.14, "asymmetry": 0.0, "Vzz_axis": "along c (towards a neighbouring O)", "isotope": "209Bi", "quadrupole_coupling_size_MHz": 62.6, "highest_NQR_line_MHz": 10.4}, "O1": {"Vzz_1e21_V_per_m2": 14.1, "asymmetry": 0.0, "isotope": "17O", "quadrupole_coupling_size_MHz": 8.72, "highest_NQR_line_MHz": 2.62}, "O2": {"Vzz_1e21_V_per_m2": 13.6, "asymmetry": 0.08, "isotope": "17O", "quadrupole_coupling_size_MHz": 8.4, "highest_NQR_line_MHz": 2.52}}}, "structure": {"cell": {"a": 6.111, "c": 8.788}, "sites": [["Tl", "2a", 0, 0, 0], ["Ra", "4d", 0, 0.5, 0.25], ["Bi", "2b", 0, 0, 0.5], ["O", "4e", 0, 0, 0.2605], ["O", "8h", 0.2264, 0.2868, 0]], "relaxed_in": "r²SCAN", "starting_structure": "a guess, made by putting other elements into another crystal's structure, with its cell estimated from like compounds, by learned potentials and a fit to DFT's volumes"}, "ground_state": {"method": "r²SCAN", "program": "dft", "energy_above_hull_meV_per_atom": 0, "magnetic_order": "none"}, "notes_on_the_results": {"notes": ["By Löwdin's projections, Bi's p orbital along the axis of Vzz holds 0.57 electrons, and the two across it 0.56 each on average. These counts move charge from anions to cations, so they compare only between sites with like neighbours, and to about 0.03 electron. In our tests an imbalance of under 0.2 electron followed the gradient poorly.", "The remaining notes are on the crystal's structure and ground state.", "The crystal's relaxation began in space group P-1 with 10 atoms in the primitive cell, and ended within 0.03 Å of the higher symmetry of space group I4/m.", "In r²SCAN, a gap as narrow as this crystal's is often half the real one, or less."]}, "run_times": {"this_property": ["r²SCAN single point with electric field gradients (10 atoms, 6×6×6 k-mesh, 800 eV cutoff): 27 s on 16 vCPUs (Intel Xeon).", "r²SCAN single point (10 atoms, 6×6×6 k-mesh): 16 s on 16 vCPUs (Intel Xeon).", "Together these used 11 vCPU-minutes."]}}